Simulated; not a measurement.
{"formula": "Cs3Ho2YS6", "space_group": "C2/m", "property": "refractive index and optical absorption", "method": {"name": "r²SCAN+rVV10 by independent particles, moved to HSE06's gap, without excitons, local fields, phonons or spin–orbit coupling", "program": "our DFT code", "known_error": "We have no test with 4f electrons held in the core, and in our tests on 54 other crystals with direct gaps over 1.2 eV, it missed the refractive index measured below the gap by 3% on average."}, "notes": ["The 4f electrons of Ho are held in the core, so every transition from or to them is missing, and the real crystal can absorb light below these onsets.", "The onsets share the error of HSE06's gap. In our tests on six semiconductors with 4f electrons in the core, HSE06's gap was narrower than the measured one, mostly an edge of absorption, by 0.35 eV on average and by up to 0.6.", "Coordinates of k are in the reciprocal axes of the conventional cell.", "The remaining notes are on the crystal's structure and ground state.", "Ho is calculated as trivalent, with its 4f electrons held in the core, so their moment and levels are left out. Its PAW file is pslibrary's, regenerated with an added f projector that was set by agreement with VASP.", "The gap in r²SCAN+rVV10 is usually too narrow, but the 4f levels that are left out, above all Pr's and Tb's, can really lie inside a wide gap, and make the real one narrower still."], "structure": {"cell": {"a": 7.002, "b": 12.127, "c": 8.349, "beta": 106.24}, "sites": [["Cs", "2a", 0, 0, 0], ["Cs", "4g", 0, 0.3336, 0], ["Ho", "4h", 0, 0.1667, 0.5], ["Y", "2d", 0, 0.5, 0.5], ["S", "4i", 0.2258, 0, 0.6824], ["S", "8j", 0.2284, 0.3325, 0.6825]], "relaxed_in": "r²SCAN+rVV10", "starting_structure": "a calculated one from the Alexandria database"}, "values": {"refractive_index_at_long_wavelengths": 2.17, "electronic_permittivity": 4.72, "refractive_index_at_589_nm": 2.27, "refractive_index_at_589_nm_by_polarisation": {"perpendicular to the ab plane": 2.23, "along a": 2.29, "along b": 2.29}, "birefringence_at_long_wavelengths": 0.051, "birefringence_at_589_nm": 0.064, "abbe_number": 16, "onset_of_direct_absorption_at_1_per_μm_eV": 3.63, "onset_above_band_gap_eV": 0.61, "onset_of_direct_absorption_at_10_per_μm_eV": 3.78, "direct_absorption_at_589_nm_per_μm": 0, "efficiency_of_an_ideal_solar_cell_0.5_μm_thick_by_direct_absorption_percent": 0.7}, "ground_state": {"method": "r²SCAN+rVV10", "program": "our DFT code", "energy_above_hull_meV_per_atom": 3, "magnetic_order_without_4f_moments": "none"}, "notes_on_the_results": {"notes": ["Every transition is moved up by 0.62 eV, which makes the least direct gap 3.37 eV, as in HSE06. The band gap in HSE06 is 3.02 eV, and without phonons nothing is absorbed between the two.", "The transition across r²SCAN+rVV10's least direct gap, at a point near k = (0.5, 0.39, −0.5), is forbidden or nearly so: its Kane energy 2|p|²/m is under 0.01 eV. The first transition at that point whose mean Kane energy is 1 eV or more lies 0.29 eV higher.", "The polarisations' onsets lie close together: their spread, from where one reaches 1 per μm to where all do, is 0.04 eV.", "Up to 10 eV, the mean ε₂, smoothed by 0.1 eV, has peaks of 5.0 at 4.7 eV and 8.3 at 7.8 eV.", "Sunlight (AM1.5G) offers 1.8 mA/cm² above the band gap of 3.02 eV, of which a film 500 nm thick on a mirror, with no reflection at its front, absorbs 0.3 by direct transitions. With only the radiative loss of a perfect absorber with that gap, a film's efficiency would be 0.7%. With so indirect a gap a real film also absorbs with a phonon's help, as silicon does, and could be far more efficient."]}, "run_times": {"this_property": ["Our DFT code, HSE06 single point with band energies (12 atoms, 30 k-points, bands at 5 k-points): 2.5 min on 16 vCPUs (Intel Xeon).", "Our DFT code, r²SCAN+rVV10 single point with independent-particle optics (12 atoms, 48 k-points, 124 bands, k·p interpolation between the k-points): 2.0 min on 4 vCPUs (Intel Xeon).", "Our DFT code, r²SCAN+rVV10 single point with independent-particle optics (12 atoms, 48 k-points, 1 k-point for the optics, 41 empty bands): 49 s on 4 vCPUs (Intel Xeon).", "Together these used 51 vCPU-minutes."]}}